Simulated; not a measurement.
{"defect": "a vacancy of O", "place": "1.1 Å into the amorphous HfO₂ from interface 1, monolayer WS₂ under amorphous HfO₂", "stack": "amorphous HfO₂ on monolayer WS₂", "series": ["the O vacancy in a stack of amorphous HfO₂ on monolayer WS₂, by its depth at interface 1, monolayer WS₂ under amorphous HfO₂", "the vacancy at site 160 in a stack of amorphous HfO₂ on monolayer MoS₂, and in stacks of the same bonding, by the sheet's metal"], "model": "The clean cell has 198 atoms and is 12.7 × 11.0 Å in the plane. It repeats 6 Å of monolayer WS₂ and 13 Å of amorphous HfO₂, with no vacuum. The periodic stack alternates unstrained monolayer WS₂ with amorphous HfO₂, whose outermost O atoms are 11 Å apart, across van der Waals gaps. One S atom has a weak bond of 2.9 Å to an exposed Hf. The oxide's faces have 2.9 hydroxyl groups per nm². The oxide was melted and quenched alone, between flat walls, on the learned potential NEP89, and then annealed on the learned potential PET-MAD, while a restraint kept the film from polarising along the normal. This one was chosen from 8 that r²SCAN+rVV10 relaxed, by their energies, gaps, built-in fields and odd coordinations. It was made with Mo, of which W then replaced all. r²SCAN+rVV10 aged it by keeping whichever of 294 local disturbances lowered it without ordering the glass further, and relaxed its atoms and its period. It is one model of many possible local structures.", "method": "Plane-wave PAW DFT in our DFT code, with waves that fade out about a cutoff of 510 eV and end at 561, the one k-point (¼, ¼, ¼) and 0.01 eV of Gaussian smearing. The meta-GGA r²SCAN and the screened hybrid HSE06 each relaxed all the atoms, at a fixed lattice. In this stack r²SCAN has rVV10 and HSE06 has D3(BJ), and the others have no dispersion. In the model that corrects for periodic images, the sheet has its bulk crystal's permittivities over one layer's spacing, and a further 0.6 Å of vacuum, with smoothed edges, parts it from the insulator on each side. That width was fitted to the far atoms' potentials in 58 charged states of such stacks with glasses, and in five with h-BN. The learned potential PET-MAD, which knows no charge, relaxed 34 starts near this site and proposed 2 forms. Rough neutral single points, and then the relaxed states' orbitals, suggested which charges could be stable with the Fermi level between about -1.3 and 3.7 eV on HSE06's scale below. No charge past ±4 was tried, nor past ±2 in a cell that differs from the clean one only by an O atom or an added H. r²SCAN relaxed the likeliest forms, and some that were built by rule, with the charge +2, +1 or 0. In each charge that it held, it also relaxed any new form among the lowest two that another learned potential found from those forms and 32 or more distortions. That search had two rounds, whose starts and forms are counted together, repeats included. The second had more and other distortions, and handed up to twice as many forms to r²SCAN. HSE06 relaxed the lowest of them and further starts, with the charge +2, +1 or 0. Each charge's lowest state was then solved again, in every functional, with a free spin and a search for lower electronic states. A charge counts only if it stays at the defect. Its periodic images are removed by this study's own solution of Komsa and Pasquarello's model, with a Gaussian charge and a fitted dipole between layers of calculated permittivity, lined up at the far atoms. As a check, HSE06 relaxed each state again in a cell of twice the area, without that search. A layer's band edges are calculated apart, in the same functional on a k-mesh, and lined up by the potential at its inner atoms. They are the bulk material's, and lack a thin layer's confinement, though a monolayer's are those of the lone sheet. A crystal's have r²SCAN's shift from spin–orbit coupling, which nothing else has, and a glass's lie in the tails of its bands. No energy has vibrations or temperature.", "known_errors": "Against 10 measured levels of dangling bonds at Si and SiC under SiO₂, HSE06 was 0.58 eV off on average (28% of the gap). That failed our check, as it did no better between like cases than predicting no change. On Si its +1/0 levels were on average 0.31 eV too low (28%), and its 0/−1 levels 0.13 eV too high (12%). On SiC those of a C adatom over a second-layer C, which may not be the measured centre, were 2.01 eV too high (62%). Against 46 measured levels of main-group defects in bulk crystals, placed in the middle of such stacks' channels, HSE06 gave a value for 43, and was 0.13 eV off on average (7% of the gap). That missed our marks, but beat predicting no change between like cases. Against 24 measured levels of transition metals placed likewise, HSE06 was 0.18 eV off on average (13% of the gap). That passed our check. Against 9 measured levels in insulators, which are less surely assigned, HSE06 gave a value for 7, and was 0.54 eV off on average (8% of the insulator's calculated gap), mostly too low. That missed our marks, but beat predicting no change between like cases. Against 36 measured valence offsets at insulators, HSE06 was 0.73 eV off on average (36% of their size), mostly too low. That missed our marks, but beat predicting no change between like cases. HSE06's isotropic hyperfine couplings were a median of 22% from 9 measured ones. That missed our marks, but beat predicting no change between like cases. A 4×4 k-mesh moved r²SCAN's formation energies of seven defects by up to 0.03 eV (about 1%) in a stack on Si that is 12 Å wide, and a Si vacancy's by 0.18 eV (about 5%) in one of 11 Å. The search for forms had one round unless the method says two, and it can miss a lower one, above all in a glass. After one round, a harder search put some charge over 0.1 eV lower in r²SCAN in 18 of 70 random defects, by 0.55 eV on average (19% of those formation energies) and up to 1.3. After two, a third round did so in 8 of 50 others, by 0.47 eV on average (23% of those formation energies) and up to 1.0. A state with fewer than two unpaired electrons had our DFT code's light search for lower electronic states, and its standard one lowered none of 180 such states. In 139 defects, VASP's r²SCAN levels on the same structures differed by 0.02 eV on average (0.8% of the first layer's HSE06 gap).", "notes": ["In HSE06's charge +2 every held start rebonded, so that the defect left the site at which it was made, or spread into the glass. A level to a charge that stayed includes that rearrangement, which needn't be undone when the carrier returns.", "No vacancy was annealed. An ionic glass can close up around an ionised one, so charge +2 may reach lower forms, which would raise its levels. In two bulk cells of amorphous IGZO, anneals gained 0.5 to 0.9 eV, though much of that may have been the glass's own ageing.", "The defect may have further levels in its own layer's wider gap, since a charge whose orbital lies in the bands of monolayer WS₂ can't be kept on it here.", "A level within about 1 eV of an edge of amorphous HfO₂ may be that of a carrier which the glass traps by itself, beside the defect.", "At a level outside the gap of monolayer WS₂, one of the two charges would in time give its carrier to those bands. It stays at the defect here, since this thin cell's gap is wider or its own atoms hold it."], "conventions": "Edges, levels and orbitals count from each functional's own valence edge of monolayer WS₂, where that layer comes nearest to the defect. A formation energy has the Fermi level there, and exchanges atoms with O₂ molecules. Atoms keep their numbers in the clean stack. The near atoms' places count from the defect's centre, with z across the layers. Each is at its periodic image nearest that, so a bond may cross the cell's edge. An IAO charge is an atom's charge in our DFT code's intrinsic atomic orbitals. A distortion leaves out any shift of the whole sheet against the film.", "the_site_in_the_clean_stack_in_HSE06": {"atoms": [{"atom": "O160", "bonds_angstrom": ["Hf 1.962", "Hf 2.000"], "bond_angles_degrees": [103.3], "iao_charge": -0.78}], "distances_between_its_neighbours_angstrom": [3.11]}, "band_edges_eV": {"HSE06": {"monolayer WS₂": {"valence": 0.0, "conduction": 2.07}, "amorphous HfO₂": {"valence": -1.27, "conduction": 4.29}}, "HISS": {"monolayer WS₂": {"valence": 0.0, "conduction": 2.15}, "amorphous HfO₂": {"valence": -1.72, "conduction": 4.64}}, "TASK": {"monolayer WS₂": {"valence": 0.0, "conduction": 1.78}, "amorphous HfO₂": {"valence": -0.73, "conduction": 4.59}}, "r²SCAN": {"monolayer WS₂": {"valence": 0.0, "conduction": 1.71}, "amorphous HfO₂": {"valence": -0.79, "conduction": 3.63}}}, "lowest held charges as the Fermi level rises through the gap of monolayer WS₂": {"HSE06": ["+2"], "HISS": ["+2"], "TASK": ["+2"], "r²SCAN": ["+2"]}, "charge_transition_levels": [{"charges": "+2/+1", "eV": {"HSE06": 3.5, "HISS": 3.65, "TASK": 3.73, "r²SCAN": 3.07}, "against monolayer WS₂": {"over the conduction edge": ["HSE06", "HISS", "TASK", "r²SCAN"]}, "in_HSE06": {"both_charges_can_be_the_lowest": true, "mass_weighted_distortion_angstrom_root_u": 14.0, "note": "The two charges differ in their bonds, so the distortion and any relaxation energy include that rebonding, which may have a barrier.", "from the edges of monolayer WS₂, eV": {"over_valence": 3.5, "under_conduction": -1.43}, "from the edges of amorphous HfO₂, eV": {"over_valence": 4.76, "under_conduction": 0.79}, "at the fixed atoms of charge +1": {"vertical_level_eV": 1.19}, "eV in a cell of twice the area": 3.45}}], "charge_states": [{"charge": "+2", "formation_energy_eV": {"HSE06": 0.01, "HISS": -0.25, "r²SCAN": 0.8}, "in_HSE06": {"net_spin_moment_mu_B": 0, "atoms": [{"atom": "Hf69", "bonds_angstrom": {"O129": 1.958, "O190": 2.095, "O95": 2.113, "O124": 2.138, "O178": 2.188, "O166": 2.299}, "iao_charge": 1.61, "iao_charge_in_the_clean_stack": 1.56}, {"atom": "Hf75", "bonds_angstrom": {"O128": 1.949, "O166": 2.026, "O143": 2.035, "O95": 2.093, "O139": 2.105, "O132": 2.684}, "iao_charge": 1.52, "iao_charge_in_the_clean_stack": 1.46}, {"atom": "Hf52", "bonds_angstrom": {"O186": 2.05, "O174": 2.057, "O108": 2.078, "O168": 2.124, "O143": 2.132, "O159": 2.18}, "iao_charge": 1.58, "iao_charge_in_the_clean_stack": 1.61}, {"atom": "O95", "bonds_angstrom": {"Hf75": 2.093, "Hf69": 2.113, "Hf77": 2.179}, "bond_angles_degrees": [102.3, 107.5, 144.1], "iao_charge": -0.8, "iao_charge_in_the_clean_stack": -0.81}, {"atom": "Hf74", "bonds_angstrom": {"O99": 1.935, "O139": 1.971, "O144": 2.049, "O162": 2.067, "O98": 2.106}, "iao_charge": 1.55, "iao_charge_in_the_clean_stack": 1.53}, {"atom": "O143", "bonds_angstrom": {"Hf75": 2.035, "Hf67": 2.112, "Hf52": 2.132}, "bond_angles_degrees": [101.3, 121.1, 137.4], "iao_charge": -0.79, "iao_charge_in_the_clean_stack": -0.79}], "distances_across_the_defect_angstrom": {"Hf69–Hf75": 3.39}, "new_bonds_angstrom": {"Hf52–O143": 2.13, "Hf69–O95": 2.11, "Hf75–O132": 2.68}, "broken_bonds_angstrom": {"Hf52–O95": 3.86, "Hf74–O143": 3.5}, "largest_move_of_a_host_atom_angstrom": {"within 5 Å": 1.63, "beyond": 0.59}, "included_correction_for_periodic_images_eV": 0.22, "near_atoms_angstrom": {"O95": [0.13, 0.63, 0.87], "Hf69": [0.57, -1.42, 1.17], "Hf75": [-1.86, 0.93, 1.44], "O166": [-1.5, -0.96, 2.06], "S2": [-1.11, -0.61, -2.57], "O124": [2.63, -0.88, 1.01], "Hf77": [0.95, 2.64, 0.96], "O139": [-1.22, 2.81, 0.74], "O190": [-0.6, -3.1, 0.7], "O128": [-3.24, 0.49, 0.13], "S7": [2.07, -0.6, -2.58], "S10": [0.49, 2.16, -2.56], "O183": [2.75, 1.89, 0.62], "O129": [0.7, -1.81, 3.08], "O178": [1.78, -3.17, 0.67], "O143": [-1.42, 1.66, 3.29], "O127": [-3.36, -2.32, -0.04], "O168": [1.14, 3.09, 2.92], "Hf52": [0.31, 1.93, 4.5], "Hf74": [-2.63, 4.13, 1.12], "O108": [-0.45, 0.09, 5.09], "O99": [-4.1, 2.87, 1.19], "O132": [-3.89, 1.09, 3.2], "O98": [-1.34, -5.31, 1.74], "Hf67": [-2.91, 2.58, 4.49], "O174": [-0.99, 3.49, 4.82], "O162": [-3.08, -5.19, -0.02], "O159": [2.38, 2.14, 5.16], "O144": [-2.9, 4.36, 3.14], "O186": [0.25, 2.04, 6.55]}}, "change of HSE06's formation energy in a cell of twice the area, eV": 0.06}, {"charge": "+1", "formation_energy_eV": {"HSE06": 3.51, "HISS": 3.4, "r²SCAN": 3.87}, "in_HSE06": {"net_spin_moment_mu_B": 1, "atoms": [{"atom": "Hf69", "bonds_angstrom": {"O129": 1.965, "O124": 2.108, "O190": 2.111, "O178": 2.126, "O166": 2.229, "O95": 2.811}, "iao_charge": 1.39, "iao_charge_in_the_clean_stack": 1.56}, {"atom": "Hf75", "bonds_angstrom": {"O128": 1.951, "O166": 1.98, "O143": 2.003, "O139": 2.081, "O95": 2.236}, "iao_charge": 1.32, "iao_charge_in_the_clean_stack": 1.46}], "distances_across_the_defect_angstrom": {"Hf69–Hf75": 3.22}, "largest_move_of_a_host_atom_angstrom": {"within 5 Å": 0.21, "beyond": 0.11}, "hirshfeld_spins": {"Hf69": 0.37, "Hf75": 0.28}, "hyperfine_couplings_MHz": [{"atom": "Hf69", "isotope": "Hf-177", "isotropic": 267.1, "principal_values": [249.1, 253.6, 298.7]}, {"atom": "Hf75", "isotope": "Hf-177", "isotropic": 160.3, "principal_values": [149.4, 150.4, 181.2]}, {"atom": "O95", "isotope": "O-17", "isotropic": -30.5, "principal_values": [-40.4, -25.6, -25.4]}, {"atom": "S2", "isotope": "S-33", "isotropic": 39.2, "principal_values": [37.3, 39.7, 40.4]}], "localised_orbitals": [{"eV": 1.45, "spin": "up", "filling": 1.0, "share_on_the_near_atoms": 0.87, "largest_shares": {"Hf69": 0.32, "Hf75": 0.22, "O95": 0.07, "S2": 0.05}}], "included_correction_for_periodic_images_eV": 0.06, "near_atoms_angstrom": {"Hf69": [0.59, -1.5, 1.19], "Hf75": [-1.55, 0.9, 1.28], "O95": [0.45, 1.09, 2.26], "O166": [-1.39, -0.92, 2.04], "S2": [-1.1, -0.64, -2.55], "O139": [-0.93, 2.68, 0.4], "O124": [2.6, -0.9, 1.04], "Hf77": [1.09, 2.72, 1.04], "O128": [-3.1, 0.52, 0.15], "O190": [-0.6, -3.19, 0.76], "S7": [2.07, -0.63, -2.56], "S10": [0.5, 2.12, -2.56], "O183": [2.8, 1.86, 0.56], "O178": [1.77, -3.18, 0.63], "O129": [0.67, -1.88, 3.12], "O143": [-1.93, 2.26, 2.71], "O127": [-3.31, -2.35, 0.02]}}, "change of HSE06's formation energy in a cell of twice the area, eV": 0.01}], "to_add_to_HSE06's_formation_energies_eV": {"with O from amorphous HfO₂ that is in equilibrium with the element Hf": -5.25}, "charges_tried_and_not_held": {"HSE06": {"0": "an electron lay in the stack's own empty states, wholly or in part"}, "r²SCAN": {"0": "an electron lay in the stack's own empty states, wholly or in part"}}, "agreement_of_the_functionals": {"formation_energies_of_one_sign": "1 of 2"}, "run_times": ["r²SCAN relaxation in our DFT code, 5 runs (197 to 198 atoms): 143 to 904 s each on 16 vCPUs (AMD EPYC, AMD EPYC 9755, Intel Xeon).", "search of the defect's forms with the learned potential PET-MAD, 2 runs (197 atoms): 228 to 294 s each on 16 vCPUs (AMD EPYC).", "r²SCAN single point with a search for lower states in our DFT code, 4 runs (197 to 198 atoms): 217 to 1,853 s each on 16 vCPUs (AMD EPYC, Intel Xeon, Intel Xeon 6975P-C, Intel Xeon Platinum 8375C).", "r²SCAN rough single points on the proposed forms in our DFT code (197 atoms): 129 s on 16 vCPUs (Intel Xeon).", "relaxations with a learned potential, and not DFT, 5 runs (197 atoms): 8 to 14 s each on one shared H100.", "HSE06 relaxation in our DFT code, 3 runs (197 to 198 atoms): 1,190 to 1,608 s each on 16 vCPUs (AMD EPYC, Intel Xeon).", "HSE06 single point with a search for lower states in our DFT code (198 atoms): 57 s on one H200.", "HSE06 relaxation in our DFT code (197 atoms): 1,583 s on 32 vCPUs (AMD EPYC 9755).", "HSE06 single point with a search for lower states in our DFT code, 4 runs (197 atoms): 1,068 to 9,719 s each on 32 vCPUs (AMD EPYC, Intel Xeon).", "HISS single point with a search for lower states in our DFT code, 3 runs (197 to 198 atoms): 67 to 91 s each on one H100.", "TASK single point with a search for lower states in our DFT code, 3 runs (197 to 198 atoms): 577 to 613 s each on 16 vCPUs (AMD EPYC, Intel Xeon).", "HSE06 relaxation in our DFT code (396 atoms): 54 s on one H200.", "HSE06 relaxation in our DFT code, 2 runs (395 atoms): 64 to 144 s each on one H100."]}